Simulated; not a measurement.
{"formula": "La2IrSn2", "space_group": "C2/m", "property": "relaxed structure and formation energy", "method": {"name": "r²SCAN", "program": "dft", "known_error": "On alloys and other crystals with few anions or none in our tests, it missed measured formation enthalpies by 0.05 eV per atom and volumes by 1.5% on average. Its competing phases and elements may have used any of our builds. Put on one zero, their energies agreed within 0.13 meV per atom in nine of ten, but about one magnetic run in fifty ended in another state."}, "notes": ["A learned potential took the relaxation's first steps, and DFT finished it. No distortion of lower symmetry was looked for, except any that an order of spins or orbitals brings, so the crystal may be unstable against one.", "The values with spin–orbit coupling rest on a further run, with no atom moved. All the others leave it out.", "The hull is built from a list of measured and predicted phases of these elements, in the same method. Most of those were relaxed by a learned potential and then loosely by DFT, which in a few left the potential's cell as it was.", "In our tests the cohesive energies of 22 transition metals missed by 0.4 eV per atom on average, and a compound carries its elements' errors in proportion.", "The states at the Fermi level are averaged over about 0.1 eV.", "A label such as La1 counts that element's sites, in the structure's order.", "The formation energy is relative to double hcp La, fcc Ir and grey Sn.", "Our list of phases has no other structure of this formula, so none was compared.", "r²SCAN puts grey tin, the reference for Sn, about 0.1 eV per atom too far below white tin, the metal (against the real difference in Mehl et al., arXiv:2010.07168). So a metal's formation energy can be about 0.1 eV too high for each Sn atom, as our fit to measured intermetallics also finds, with a wide scatter. That changes its energy above the hull only where elemental Sn is a competing phase."], "structure": {"cell": {"a": 11.556, "b": 4.624, "c": 11.407, "beta": 116.37}, "sites": [["La", "4i", 0.0015, 0, 0.1676], ["La", "4i", 0.1927, 0, 0.6291], ["Ir", "4i", 0.2736, 0, 0.1722], ["Sn", "4i", 0.3347, 0, 0.9521], ["Sn", "4i", 0.4833, 0, 0.6206]], "relaxed_in": "r²SCAN", "before_relaxation": {"source": "a calculated one from the Alexandria database", "space_group": "C2/m", "cell": {"a": 11.524, "b": 4.623, "c": 11.446, "beta": 116.31}, "sites": [["La", "4i", 0.0019, 0, 0.1688], ["La", "4i", 0.1917, 0, 0.6292], ["Ir", "4i", 0.2752, 0, 0.1736], ["Sn", "4i", 0.3381, 0, 0.9526], ["Sn", "4i", 0.4798, 0, 0.619]]}}, "values": {"formation_energy_eV_per_atom": -0.879, "energy_above_hull_meV_per_atom": 19, "cohesive_energy_eV_per_atom": 5.18, "band_gap_eV": 0.0, "states_at_fermi_level_per_eV_per_atom": 0.7, "unenhanced_sommerfeld_coefficient_mJ_per_K2_per_mol_of_atoms": 1.66, "density_g_per_cm3": 8.61, "volume_Å3_per_atom": 27.3, "magnetic_order": "none", "formation_energy_with_spin_orbit_eV_per_atom": -0.88, "band_gap_with_spin_orbit_eV": 0.0, "states_at_fermi_level_with_spin_orbit_per_eV_per_atom": 0.69, "dimensions_of_bonding": 3, "is_polar": false, "nearest_neighbours_Å": {"Ir–Sn": 2.71, "La–Ir": 3.12}, "neighbours": {"La1": "4 Ir (1 at 3.12, 2 at 3.52 and 1 at 3.77 Å), 7 Sn at 3.29 to 3.62 Å and 4 La (1 at 3.81, 1 at 3.88 and 2 at 3.99 Å)", "La2": "2 Ir at 3.14 Å, 6 Sn at 3.30 to 3.53 Å and 4 La (1 at 3.88, 2 at 3.99 and 1 at 4.11 Å)", "Ir": "4 Sn (2 at 2.71, 1 at 2.75 and 1 at 2.89 Å) and 5 La (1 at 3.12, 2 at 3.14 and 2 at 3.52 Å)", "Sn1": "3 Ir (2 at 2.71 and 1 at 2.89 Å), 6 La (3 at 3.30, 1 at 3.50 and 2 at 3.62 Å) and 3 Sn (1 at 3.48 and 2 at 3.50 Å)", "Sn2": "1 Ir at 2.75 Å, 1 Sn at 2.94 Å and 7 La at 3.29 to 3.53 Å"}, "lowest_mixture_of_other_formulas": [{"formula": "LaIrSn", "space_group": "P-62m", "share_of_atoms": 0.6, "formation_energy_eV_per_atom": -0.883, "structure_is_from": "the Materials Project"}, {"formula": "LaSn", "space_group": "Cmcm", "share_of_atoms": 0.4, "formation_energy_eV_per_atom": -0.919, "structure_is_from": "the Materials Project"}], "energy_above_that_mixture_meV_per_atom": 19}, "notes_on_the_results": {"notes": ["The relaxed crystal is itself among the listed phases, one from Alexandria.", "No lower state came from starting with parallel or opposed spins."]}, "run_times": {"relaxation_and_ground_state": ["The learned potential PET-MAD, first guess at the structure, which DFT may not use (10 atoms): 13 s on 4 vCPUs (AMD EPYC).", "r²SCAN single point, 4 runs (10 atoms): from 16 s (128 k-points, light settings) to 38 s (40 k-points, spin-polarised) on 4 vCPUs (AMD EPYC), summing to 89 s.", "r²SCAN single point, 9 runs: from 7 s (10 atoms, 128 k-points, spin-polarised, light settings) to 47 s (20 atoms, 81 k-points, spin-polarised, light settings) on 16 vCPUs (AMD EPYC), summing to 2.7 min.", "r²SCAN relaxation (10 atoms, 128 k-points, 5 steps): 14 s on 16 vCPUs (AMD EPYC).", "r²SCAN single point with band energies (10 atoms, 200 k-points, bands at 278 k-points): 32 s on 16 vCPUs (AMD EPYC).", "r²SCAN single point with density of states (10 atoms, 100 k-points, 800-point k-mesh for the density of states): 20 s on 16 vCPUs (AMD EPYC).", "r²SCAN+SOC single point with density of states (10 atoms, 100 k-points, 800-point k-mesh for the density of states): 72 s on 16 vCPUs (AMD EPYC).", "Together these used 87 vCPU-minutes."]}}